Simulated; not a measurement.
{"formula": "BaMgIn11", "space_group": "C2/m", "property": "optical response and colour of a metal", "method": {"name": "r²SCAN", "program": "dft", "known_error": "In our tests on 21 metals, its reflectance near 633 nm missed the measured one by 4 percentage points in the median, but by 19 to 28 in copper, TiN and AuAl₂, and in an earlier test by 38 in VN."}, "notes": ["The spectrum is that of independent particles, without local fields or spin–orbit coupling. The free electrons' damping isn't calculated, but taken as 0.1 eV. The transitions between bands are smeared by 0.1 eV, and their lifetimes, which would smooth peaks and dips, are left out.", "A reflectance is a flat surface's at normal incidence, and the colour is that of its mirror reflection in daylight. They and ε are means over polarisations. The film is free-standing and has that mean ε, and the sunlight is AM1.5G. The sphere is far smaller than the wavelength, and a value for a range is a mean over photon energy.", "The lowest plasmon is taken as the first energy at which ε₁ rises through zero with an ε₂ under 2, or under 5 if that zero is sharp. The strongest peak of energy loss can lie far higher. Over 8 eV ε₁ often grazes zero, so the plasmon can be many eV wide, and another zero could have counted. Its energy hasn't been tested against measurement."], "values": {"unscreened_plasma_energy_of_free_electrons_eV": 5.39, "least_unscreened_plasma_energy_over_polarisations_eV": 5.27, "polarisation_of_plasmon_and_onset": "none, as they are those of the mean ε", "lowest_plasmon_eV": 10.73, "interband_onset_eV": null, "reflectance_percent": {"450 nm": 83, "550 nm": 82, "633 nm": 82, "650 nm": 82}, "permittivity_at_633_nm": {"ε1": -31, "ε2": 25}, "interband_ε2": {"0.5 eV": 151, "0.75 eV": 114, "1 eV": 91, "1.25 eV": 59, "1.5 eV": 41, "2 eV": 23, "3 eV": 7.1, "5 eV": 1.6}, "plasmonic_quality_−ε1/ε2_at_633_nm": 1.3, "colour_CIELAB": {"L*": 93, "a*": 0, "b*": -1, "C*": 1}, "sunlight_absorbed_by_an_opaque_piece_percent": 18, "daylight_through_a_10_nm_film_percent": 14, "width_of_hyperbolic_range_eV": 0.0, "absorption_of_a_small_sphere_in_water_um2_per_um3": {"400 to 700 nm": 6.5, "700 to 1350 nm": 1.7}, "mean_interband_ε2_from_800_to_2500_nm": 87}, "structure": {"cell": {"a": 6.058, "b": 14.241, "c": 8.768, "beta": 108.4}, "sites": [["Ba", "2a", 0, 0, 0], ["Mg", "2d", 0, 0.5, 0.5], ["In", "2c", 0, 0, 0.5], ["In", "4e", 0.25, 0.25, 0], ["In", "8j", 0.1147, 0.3904, 0.2275], ["In", "8j", 0.1964, 0.1777, 0.3605]], "relaxed_in": "r²SCAN", "starting_structure": "a calculated one from the Alexandria database"}, "ground_state": {"method": "r²SCAN", "program": "dft", "energy_above_hull_meV_per_atom": 53, "magnetic_order": "none"}, "notes_on_the_results": {"notes": ["The free electrons' plasma energy is 5.39 eV (5.6 at 48° from c, 5.3 along b and 5.3 at 29° from a). With the transitions between bands, the lowest plasmon lies at 10.73 eV, where the mean ε₁ rises through zero and ε₂, with the free electrons' part, is 0.12.", "The mean ε₂ of the transitions between bands is already over 1 at 0.3 eV, the lowest energy that is looked at, so no onset is given. A clear window, in which it stays under 1 just above the plasmon, is looked for only where the plasmon lies under 5 eV.", "At 633 nm, depending on the polarisation, the reflectance runs from 80 to 83%, a contrast of 3 points.", "The absorption of a small sphere of it in water has no strong, clear peak between 0.5 and 5 eV, but rises to 139 μm² per μm³ by 5 eV. The sphere's plasmon needs ε₁ near −3.5 and a small ε₂."]}, "run_times": {"this_property": ["r²SCAN single point with independent-particle optics (13 atoms, 192 k-points, 188 bands, k·p interpolation between the k-points): 80 s on 16 vCPUs (AMD EPYC)."]}}